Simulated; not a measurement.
{"formula": "SrMgAu2Sn", "space_group": "I-4m2", "property": "orbital make-up of the electronic states", "method": {"name": "r²SCAN, with Löwdin's projections of the states", "program": "our DFT code", "known_error": "In our tests on 61 crystals, our DFT code and VASP agreed within 0.05 eV on a centre and 1 point on a share nine times in ten, but another choice of orbitals often changes a share by 10 to 60% of itself, and typically moves a centre by 0.1 eV, or by 0.3 for an early metal's d and 0.7 for a metal's p."}, "notes": ["Our DFT code projects the states on free atoms' orbitals, made orthogonal by Löwdin's method, and our own script averages over energy, so counts and shares are approximate.", "A shell's centre is the mean energy of the middle 80% of its filled states, over all its element's atoms, and its marks are the means around their 10% and 90% points. Its count includes its share of the bonds, so a formally empty shell has one too.", "Energies are from the Fermi level, and states are counted down to −12 eV, or −17 for Sn 5s and Sn 5p. A shell may have gaps between its marks, so its centre is a mean and needn't be a level. Weight in a distant band can pull a mark far out, and the centre too.", "Densities of states are of both spins, and are converged to about 5%, except beside narrow peaks and in dips. Those at the Fermi level are averaged over about 0.1 eV, so beside a steep edge they take in its tail.", "The rest of the states lies in shells that aren't named, such as most elements' outer s, or in no orbital, as between the atoms. Most metals' empty p shells aren't projected on, so their neighbours' counts and shares take in part of that weight.", "The empty d shell of Sr is projected on for the shares, and not for the counts.", "The d shell of Sr is wide enough to take in part of the neighbours' states, so its weight at the Fermi level can be too high.", "These states are calculated without spin–orbit coupling, which would split Au 5d and Sn 5p."], "structure": {"cell": {"a": 4.474, "c": 12.065}, "sites": [["Sr", "2a", 0, 0, 0], ["Mg", "2c", 0, 0.5, 0.25], ["Au", "4e", 0, 0, 0.3862], ["Sn", "2d", 0, 0.5, 0.75]], "relaxed_in": "r²SCAN", "starting_structure": "a calculated one from the Alexandria database"}, "values": {"filled_shells": {"Au 5d": {"electrons_per_atom": 9.8, "centre_eV": -4.91, "lower_mark_eV": -5.8, "upper_mark_eV": -3.8}, "Sn 5s": {"electrons_per_atom": 1.7, "centre_eV": -7.45, "lower_mark_eV": -9.3, "upper_mark_eV": -2.2}, "Sn 5p": {"electrons_per_atom": 3.6, "centre_eV": -2.91, "lower_mark_eV": -6.0, "upper_mark_eV": -0.4}}, "states_at_the_fermi_level_per_eV_per_atom": 0.56, "mean_states_per_eV_per_atom_in_ranges_from_the_fermi_level": {"−1.5 to 0 eV": 0.44, "−0.3 to 0 eV": 0.48, "0 to 0.3 eV": 0.49, "0 to 1.5 eV": 0.35}, "shares_at_the_fermi_level_percent": {"Sn 5p": 30, "Sr 4d": 29, "Au 5d": 7, "Sn 5s": 1, "the rest": 33}, "states_at_the_fermi_level_per_eV_per_atom_of_its_element": {"Sr 4d": 0.79, "Au 5d": 0.1, "Sn 5s": 0.037, "Sn 5p": 0.82}}, "ground_state": {"method": "r²SCAN", "program": "our DFT code", "energy_above_hull_meV_per_atom": 74, "magnetic_order": "none"}, "notes_on_the_results": {"notes": ["Within 1.5 eV of the Fermi level the density of states, per eV and atom and averaged over about 0.1 eV, is highest (0.56) at the Fermi level. It stays above half of that from −1.83 to +1.13 eV, which reaches beyond those 1.5 eV. Within 1.5 eV of the Fermi level it is lowest (0.23) at +1.35 eV."]}, "run_times": {"this_property": ["Our DFT code, r²SCAN single point with density of states, 2 runs (5 atoms, 9×9×9 k-mesh, 16×16×16 k-mesh for the density of states): 12 to 20 s each on 16 vCPUs (AMD EPYC).", "Of these, the runs added for the analysis of the shells (methods run: r²SCAN) used 3.2 vCPU-minutes.", "Of these, the runs added for the analysis of the Fermi level (methods run: r²SCAN) used 5.3 vCPU-minutes.", "A calculation may also rest on runs that weren't added for it."]}}